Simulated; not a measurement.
{"formula": "TlClO3", "space_group": "R3m", "property": "refractive index and optical absorption", "method": {"name": "r²SCAN by independent particles, moved to HSE06's gap, without excitons, local fields, phonons or spin–orbit coupling", "program": "dft", "known_error": "In our tests on 54 crystals with direct gaps over 1.2 eV, it missed the refractive index measured below the gap by 3% on average, while Abbe numbers were about a quarter too high, and absorption near the edge was often only half the measured."}, "notes": ["Local fields, which are strong in a molecule or a molecular ion, would lower the index most along its bonds, and can halve the birefringence.", "The onsets share the error of HSE06's gap. In our tests on ten halides of Tl or Pb, HSE06 without spin–orbit coupling missed the measured gap by 0.3 eV on average, either way.", "In our tests on five halides of Tl or Pb, HSE06's gap with the coupling was 0.4 to 1.0 eV narrower than the measured one.", "Coordinates of k are in the reciprocal axes of the conventional cell.", "The remaining notes are on the crystal's structure and ground state.", "The gap in r²SCAN is typically 20 to 30% too narrow, by our tests.", "With spin–orbit coupling a gap in r²SCAN is usually too narrow, so it needn't be nearer the real one than the gap without."], "caution": "Some of these results are doubtful; see the notes after them.", "values": {"refractive_index_at_long_wavelengths": 1.87, "electronic_permittivity": 3.5, "refractive_index_at_589_nm": 1.91, "refractive_index_at_589_nm_by_polarisation": {"across c": 1.96, "along c": 1.8}, "birefringence_at_long_wavelengths": 0.151, "birefringence_at_589_nm": 0.156, "abbe_number": 35, "onset_of_direct_absorption_at_1_per_μm_eV": 5.66, "onset_above_band_gap_eV": 0.0, "onset_of_direct_absorption_at_10_per_μm_eV": 5.91, "direct_absorption_at_589_nm_per_μm": 0, "efficiency_of_an_ideal_solar_cell_0.5_μm_thick_by_direct_absorption_percent": 0.0}, "structure": {"cell": {"a": 6.049, "c": 8.096}, "sites": [["Tl", "3a", 0, 0, 0], ["Cl", "3a", 0, 0, 0.4765], ["O", "9b", 0.1321, 0.8679, 0.4059]], "relaxed_in": "r²SCAN", "starting_structure": "a calculated one from the Materials Project"}, "ground_state": {"method": "r²SCAN", "program": "dft", "energy_above_hull_meV_per_atom": 174, "magnetic_order": "none"}, "notes_on_the_results": {"notes": ["Every transition is moved up by 0.75 eV, which makes the least direct gap 5.66 eV, as in HSE06. That is also its band gap.", "The transition across r²SCAN's least direct gap, at the zone-boundary point k = (0.5, 0, 0.5), is allowed: its Kane energy 2|p|²/m is 1.66 eV, as a mean over polarisations (1.1 across c and 2.7 along c).", "The polarisations' onsets lie close together: their spread, from where one reaches 1 per μm to where all do, is 0.01 eV.", "Up to 13 eV, the mean ε₂, smoothed by 0.1 eV, has peaks of 6.6 at 7.4 eV and 6.3 at 8.2 eV.", "Spin–orbit coupling, which is left out, narrows the least direct gap by 0.25 eV, and may move the onsets by as much."]}, "run_times": {"this_property": ["HSE06 single point with band energies (5 atoms, 54 k-points, bands at 3 k-points): 10 s on 16 vCPUs (AMD EPYC).", "r²SCAN single point with independent-particle optics (5 atoms, 200 k-points, 37 bands, k·p interpolation between the k-points): 10 s on 4 vCPUs (AMD EPYC).", "r²SCAN single point with independent-particle optics (5 atoms, 200 k-points, 1 k-point for the optics, 12 empty bands): 5 s on 4 vCPUs (AMD EPYC).", "Together these used 3.7 vCPU-minutes."]}}